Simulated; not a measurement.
{"formula": "Hf2Cu", "space_group": "I4/mmm", "property": "the formation energy and the cohesive energy", "method": {"name": "the RPA on formation and cohesion, starting from the crystal as relaxed in r²SCAN", "program": "VASP 6.6.1", "as_run": ["VASP calculated the energy by the RPA, with exact exchange, on r²SCAN's orbitals, for the structure that r²SCAN relaxed, and moved no atom."], "by_quantity": ["formation energy, cohesive energy: RPA"], "in_general": "Exact exchange plus correlation in the random-phase approximation (RPA), on r²SCAN's orbitals, for the relaxed crystal, its elements and most free atoms, without vibrations. It takes metals and magnets. In our tests it missed 41 measured formation enthalpies by 0.05 eV per atom on average, and r²SCAN by 0.07. Twelve light insulators' cohesive energies were 0.1 to 0.4 eV per atom below the measurements in Goldzak et al. (2022). VASP gives the exchange and correlation energies. In a second check, our DFT code repeats them for the crystal and most elements, but no free atom. Our own scripts combine and extrapolate runs with several cutoffs, k-meshes, boxes and frozen cores.", "caveats": ["The error is judged from the changes with the k-mesh and from tests against a second program. The cohesive energy's error also has an allowance for the free atoms, which is largest, and partly a guess, for an open d shell. Both errors leave out the RPA's own error.", "The RPA's orbitals, r²SCAN's and not PBEsol's, were chosen here partly because they matched measured energies and volumes slightly better, in tests that may have included this crystal."]}, "notes": ["VASP calculated the energy by the RPA, with exact exchange, on r²SCAN's orbitals, for the structure that r²SCAN relaxed, and moved no atom.", "The error is judged from the changes with the k-mesh and from tests against a second program. The cohesive energy's error also has an allowance for the free atoms, which is largest, and partly a guess, for an open d shell. Both errors leave out the RPA's own error. The calculations went as far as 216 k-points for Hf₂Cu, with reduced cutoffs on the finest mesh."], "values": {"formation_energy_by_the_RPA_in_eV_per_atom": -0.14, "cohesive_energy_by_the_RPA_in_eV_per_atom": 5.45}, "structure": {"cell": {"a": 3.159, "c": 11.143}, "sites": [["Hf", "4e", 0, 0, 0.344], ["Cu", "2a", 0, 0, 0]], "relaxed_in": "r²SCAN", "starting_structure": "a measured one from the Crystallography Open Database"}, "notes_on_the_results": {"notes": ["Formation energy by the RPA: −0.14 ± 0.03 eV per atom, from hcp Hf (space group P6_3/mmc) and fcc Cu (space group Fm-3m), whose energies were found beforehand. Solid Hf and Cu are as r²SCAN+rVV10 relaxed them.", "r²SCAN itself gives a formation energy of −0.153 eV per atom.", "Cohesive energy by the RPA: 5.45 ± 0.18 eV per atom, from free atoms, without zero-point motion. For comparison, it gives 6.3 ± 0.3 for hcp Hf and 3.26 for fcc Cu, in eV per atom.", "r²SCAN itself gives a cohesive energy of 5.69 eV per atom. All of these leave out spin–orbit coupling, which lowers a free atom of Hf, whose shell is open. That alone would make a measured cohesive energy lower."], "on_the_method": {"uncertainty_of_the_calculation": {"formation energy": "0.03 eV per atom", "cohesive energy": "0.18 eV per atom"}}}, "run_times": {"this_calculation": ["Choice of k-meshes: 1 s on 4 vCPUs (AMD EPYC).", "VASP, r²SCAN ground state (3 atoms, 18×18×18 k-mesh): 3.2 min on 16 vCPUs (AMD EPYC).", "VASP, RPA@r²SCAN total energy with its ground state (3 atoms, 3×3×3 k-mesh, 540 eV cutoff, all bands, 360 eV response cutoff): 13 min on 32 vCPUs (AMD EPYC).", "VASP, RPA@r²SCAN total energy at reduced cutoffs with its ground state, 2 runs (3 atoms, 400 eV cutoff, bands to 200 eV, 136 eV response cutoff): 71 s (3×3×3 k-mesh) and 2.7 min (4×4×4 k-mesh) on 16 vCPUs (AMD EPYC).", "VASP, RPA@r²SCAN total energy at reduced cutoffs with its ground state (3 atoms, 6×6×6 k-mesh, 400 eV cutoff, bands to 200 eV, 136 eV response cutoff): 13 min on 32 vCPUs (AMD EPYC).", "Together these used 15 vCPU-hours."]}}